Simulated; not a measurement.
{"formula": "VAl3", "space_group": "I4/mmm", "property": "electric field gradients and quadrupole couplings", "method": {"name": "r²SCAN", "program": "dft", "known_error": "In our tests on 74 crystals, 83 quadrupole couplings of various elements lay typically 10% from the measured ones, and within 25% four times in five, though small ones can be far off."}, "notes": ["The gradients are for atoms at rest. Vzz is the tensor's principal value of largest size. A coupling is the size of eQVzz/h, for the isotope's tabulated quadrupole moment Q (Stone, IAEA, INDC(NDS)-0833, 2021). A site's number counts its element's sites in the structure's order.", "The remaining notes are on the crystal's structure and ground state.", "A crystal with this formula and space group has been made, but this one began from another, predicted structure, and needn't have the same arrangement of atoms."], "caution": "Some of these results are doubtful; see the notes after them.", "structure": {"cell": {"a": 3.788, "c": 16.153}, "sites": [["V", "4e", 0, 0, 0.123], ["Al", "4c", 0, 0.5, 0], ["Al", "4d", 0, 0.5, 0.25], ["Al", "4e", 0, 0, 0.3766]], "relaxed_in": "r²SCAN", "starting_structure": "a calculated one from the Alexandria database"}, "values": {"sites": {"V": {"Vzz_1e21_V_per_m2": -2.03, "asymmetry": 0.0, "isotope": "51V", "quadrupole_coupling_size_MHz": 2.55, "highest_NQR_line_MHz": 0.547}, "Al1": {"Vzz_1e21_V_per_m2": 1.11, "asymmetry": 0.37, "Vzz_axis": "at right angles to c", "isotope": "27Al", "quadrupole_coupling_size_MHz": 3.92, "highest_NQR_line_MHz": 1.15}, "Al2": {"Vzz_1e21_V_per_m2": -0.78, "asymmetry": 0.0, "Vzz_axis": "along c", "isotope": "27Al", "quadrupole_coupling_size_MHz": 2.77, "highest_NQR_line_MHz": 0.83}, "Al3": {"Vzz_1e21_V_per_m2": 2.49, "asymmetry": 0.0, "Vzz_axis": "along c", "isotope": "27Al", "quadrupole_coupling_size_MHz": 8.84, "highest_NQR_line_MHz": 2.65}}}, "ground_state": {"method": "r²SCAN", "program": "dft", "energy_above_hull_meV_per_atom": 77, "magnetic_order": "none"}, "notes_on_the_results": {"notes": ["By Löwdin's projections, Al1's p orbital along the axis of Vzz holds 0.70 electrons, and the two across it 0.80 each on average; Al2's p orbital along the axis of Vzz holds 0.83 electrons, and the two across it 0.73 each on average; Al3's p orbital along the axis of Vzz holds 0.62 electrons, and the two across it 0.79 each on average. These counts move charge from anions to cations, so they compare only between sites with like neighbours, and to about 0.03 electron. In our tests an imbalance of under 0.2 electron followed the gradient poorly.", "At V, a coarser mesh of k-points may change the gradient by up to a quarter, or by 0.04 × 10²¹ V/m² where it is small.", "The remaining notes are on the crystal's structure and ground state.", "The crystal lies 77 meV per atom above another structure of this formula, one from the Materials Project in space group I4/mmm too but with its atoms arranged differently."]}, "run_times": {"this_property": ["r²SCAN single point with electric field gradients (8 atoms, 3,456 k-points): 6 s on 16 vCPUs (Intel Xeon).", "r²SCAN single point with electric field gradients (8 atoms, 1,600 k-points): 15 s on 4 vCPUs (Intel Xeon).", "r²SCAN single point (8 atoms, 784 k-points): 9 s on 4 vCPUs (Intel Xeon).", "Together these used 3.2 vCPU-minutes."]}}